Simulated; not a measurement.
{"formula": "C16H16CdN6O8", "space_group": "P-1", "property": "band gap", "method": {"name": "HSE06, without phonons or spin–orbit coupling, but for the values that name the coupling", "program": "dft"}, "notes": ["Coordinates of k are in the reciprocal axes of the conventional cell."], "values": {"band_gap_eV": 4.29, "gap_type": "indirect, but nearly direct", "valence_top_at": "zone-boundary point k = (0.5, 0.5, 0.5)", "conduction_bottom_at": "zone-boundary point k = (0, 0, 0.5)", "least_direct_gap_eV": 4.31, "least_direct_gap_at": "Γ", "band_gap_with_spin_orbit_eV": 4.29}, "structure": {"cell": {"a": 7.107, "b": 7.577, "c": 8.949, "alpha": 80.71, "beta": 80.33, "gamma": 64.88}, "sites": [["Cd", "1a", 0, 0, 0], ["C", "2i", 0.0873, 0.6775, 0.7682], ["C", "2i", 0.1607, 0.4947, 0.7148], ["C", "2i", 0.2473, 0.5431, 0.9877], ["C", "2i", 0.281, 0.3303, 0.8052], ["C", "2i", 0.3243, 0.3564, 0.9441], ["C", "2i", 0.3537, 0.1215, 0.7753], ["C", "2i", 0.4598, 0.8347, 0.4795], ["C", "2i", 0.4625, 0.1524, 0.3756], ["O", "2i", 0.0204, 0.1733, 0.6005], ["O", "2i", 0.1983, 0.8523, 0.2036], ["O", "2i", 0.2729, 0.5787, 0.349], ["O", "2i", 0.3076, 0.0112, 0.8806], ["N", "2i", 0.1282, 0.7018, 0.9023], ["N", "2i", 0.1487, 0.7508, 0.3195], ["N", "2i", 0.4712, 0.0529, 0.648], ["H", "2i", 0.0069, 0.1903, 0.2983], ["H", "2i", 0.1215, 0.4843, 0.6057], ["H", "2i", 0.2818, 0.5677, 0.0938], ["H", "2i", 0.2889, 0.8986, 0.4939], ["H", "2i", 0.2918, 0.2234, 0.3859], ["H", "2i", 0.4195, 0.2319, 0.0163], ["H", "2i", 0.4742, 0.7762, 0.7218], ["H", "2i", 0.483, 0.3173, 0.5425]], "relaxed_in": "r²SCAN+rVV10", "starting_structure": "a measured one from the Crystallography Open Database"}, "ground_state": {"method": "r²SCAN+rVV10", "program": "dft", "energy_above_hull_meV_per_atom": 371, "band_gap_eV": 3.19, "magnetic_order": "none"}, "notes_on_the_results": {"notes": ["Spin–orbit coupling doesn't change the gap in r²SCAN on this structure, and so is taken not to change HSE06's."], "on_the_method": {"known_error": "In our tests on crystals other than halides to which it gave 4 to 6 eV, HSE06 missed 14 measured band gaps by 0.4 eV on average, nearly always too narrow, and 28 edges of absorption by as much, either way."}}, "run_times": {"this_property": ["HSE06 single point with band energies (47 atoms, 18 k-points, bands at 7 k-points): 38 s on 16 vCPUs (AMD EPYC).", "r²SCAN single point, 2 runs (47 atoms): 7 s (24 k-points) and 18 s (100 k-points) on 16 vCPUs (AMD EPYC).", "r²SCAN single point with band energies, 2 runs (47 atoms, 24 k-points): 14 s (bands at 45 k-points) and 25 s (bands at 91 k-points) on 16 vCPUs (AMD EPYC).", "r²SCAN+SOC single point with band energies (47 atoms, 24 k-points, with a search for the band edges over many further k-points): 30 s on 16 vCPUs (AMD EPYC).", "Together these used 35 vCPU-minutes.", "Of these, the runs added for a study of the band edges with spin–orbit coupling (methods run: r²SCAN, r²SCAN+SOC) used 25 vCPU-minutes.", "A calculation may also rest on runs that weren't added for it."]}}